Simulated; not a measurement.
{"formula": "HfZrMnRu", "space_group": "P4mm", "property": "optical response and colour of a metal", "method": {"name": "r²SCAN", "program": "dft", "known_error": "In our tests on 21 metals, its reflectance near 633 nm missed the measured one by 4 percentage points in the median, but by 19 to 28 in copper, TiN and AuAl₂, and in an earlier test by 38 in VN."}, "notes": ["The spectrum is that of independent particles, without local fields or spin–orbit coupling. The free electrons' damping isn't calculated, but taken as 0.1 eV. The transitions between bands are smeared by 0.1 eV, and their lifetimes, which would smooth peaks and dips, are left out.", "A reflectance is a flat surface's at normal incidence, and the colour is that of its mirror reflection in daylight. They and ε are means over polarisations. The film is free-standing and has that mean ε, and the sunlight is AM1.5G. The sphere is far smaller than the wavelength, and a value for a range is a mean over photon energy.", "These are the figures of the magnetic order that is given, and can change much with that order. The plasma energy and colour can be far off if the moments are false.", "The lowest plasmon is taken as the first energy at which ε₁ rises through zero with an ε₂ under 2, or under 5 if that zero is sharp. The strongest peak of energy loss can lie far higher. Over 8 eV ε₁ often grazes zero, so the plasmon can be many eV wide, and another zero could have counted. Its energy hasn't been tested against measurement.", "The remaining notes are on the crystal's structure and ground state.", "r²SCAN can give a metal moments that are too large, or that the real one lacks, and can choose the wrong order."], "structure": {"cell": {"a": 3.222, "c": 6.735}, "sites": [["Hf", "1a", 0, 0, 0], ["Zr", "1a", 0, 0, 0.5151], ["Mn", "1b", 0.5, 0.5, 0.2545], ["Ru", "1b", 0.5, 0.5, 0.7624]], "relaxed_in": "r²SCAN", "starting_structure": "a calculated one from the Alexandria database"}, "values": {"unscreened_plasma_energy_of_free_electrons_eV": 4.67, "least_unscreened_plasma_energy_over_polarisations_eV": 4.61, "polarisation_of_plasmon_and_onset": "none, as they are those of the mean ε", "lowest_plasmon_eV": 16.17, "interband_onset_eV": null, "reflectance_percent": {"450 nm": 48, "550 nm": 49, "633 nm": 51, "650 nm": 51}, "permittivity_at_633_nm": {"ε1": 2.4, "ε2": 19}, "interband_ε2": {"0.5 eV": 40, "0.75 eV": 38, "1 eV": 28, "1.25 eV": 26, "1.5 eV": 20, "2 eV": 18, "3 eV": 16, "5 eV": 13}, "colour_CIELAB": {"L*": 75, "a*": 1, "b*": 1, "C*": 1}, "sunlight_absorbed_by_an_opaque_piece_percent": 44, "daylight_through_a_10_nm_film_percent": 25, "width_of_hyperbolic_range_eV": 0.0, "absorption_of_a_small_sphere_in_water_um2_per_um3": {"400 to 700 nm": 13, "700 to 1350 nm": 6.0}, "mean_interband_ε2_from_800_to_2500_nm": 30}, "ground_state": {"method": "r²SCAN", "program": "dft", "energy_above_hull_meV_per_atom": 112, "magnetic_order": "ferromagnetic"}, "notes_on_the_results": {"notes": ["The free electrons' plasma energy is 4.67 eV (4.6 across c and 4.8 along c). The mean ε₁ first rises through zero at 1.47 eV, but with an ε₂ of 21 that is too damped to count as a plasmon. The lowest zero that is sharp, or has little loss, is the plasmon at 16.17 eV.", "The mean ε₂ of the transitions between bands is already over 1 at 0.3 eV, the lowest energy that is looked at, so no onset is given. A clear window, in which it stays under 1 just above the plasmon, is looked for only where the plasmon lies under 5 eV.", "At 633 nm, by axis, ε is 0.98 + 22i across c and 5.3 + 14i along c. Depending on the polarisation, it reflects 54% across c and 43% along c, a contrast of 11 points.", "The absorption of a small sphere of it in water has no strong, clear peak between 0.5 and 5 eV, but rises to 42 μm² per μm³ by 5 eV. The sphere's plasmon needs ε₁ near −3.5 and a small ε₂.", "From 3.96 eV to 4.20 eV, ε₁ is negative for one polarisation and positive for another, and that is the widest of several such stretches. But to count as hyperbolic it has to be larger in size than ε₂ in both, and no such range is 0.05 eV wide. Within that stretch it comes nearest at 4.08 eV, where ε is 1.8 + 15i across c and −0.58 + 15i along c."]}, "run_times": {"this_property": ["r²SCAN single point with independent-particle optics (4 atoms, 3,072 k-points, 1,536-point k-mesh for the optics, 79 bands, k·p interpolation between the k-points, spin-polarised): 3.4 min on 4 vCPUs (AMD EPYC)."]}}